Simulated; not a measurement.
{"formula": "Dy2O2S", "space_group": "P-3m1", "property": "lattice thermal conductivity", "of": {"temperature_K": 300}, "method": {"name": "the phonons' Boltzmann equation with three-phonon, four-phonon and isotope scattering, and wave-like tunnelling between branches, on forces from r²SCAN", "program": "Our DFT code, phono3py 4.13 and FourPhonon 1.3, with our own scripts for the force constants", "known_error": "In our test of r²SCAN near 300 K on 44 crystals that are bonded in three dimensions, it lay typically 13% above single crystals' measured values and 50% above polycrystals', and one in ten was off by a factor of 2."}, "notes": ["The crystal is taken as perfectly ordered, and any mixing of its elements on one kind of site, as in a solid solution, would usually lower the conductivity, and greatly if their masses differ widely.", "The conductivity is a mean over directions, for the perfect lattice as it is at 0 K, whether or not that survives to this temperature.", "The force constants were fitted to the forces in 114 randomly displaced supercells, with Born charges found by perturbation theory in our DFT code with r²SCAN.", "The strongest bonds set the cubic forces' share, which says little of a loosely held atom.", "The carriers' medians are weighted by the heat that each mode carries, and that of the free path needn't be the product of the other two. These medians follow whichever modes still carry the heat, so more scattering can raise them.", "Branches are counted from the lowest at each wavevector.", "The phonons' mesh has 2,601 wavevectors, and a listed mode's share of the heat is that of all its equivalent wavevectors together. The modes nearest Γ also stand for the longer waves that the mesh misses, so their shares, and those of the lowest frequencies, depend on the mesh.", "Tunnelling between branches is in the conductivity, and is left out of the shares of the heat and of the medians.", "The grains' walls are taken to scatter every phonon. The values by axis within one grain have the bulk crystal's tunnelling.", "The 4f levels of Dy, which scatter phonons and hold heat in a real crystal, are left out.", "Wavevectors q are in the reciprocal axes of the conventional cell.", "Our tests of these vibrations against measurement had no crystal with a partly filled 4f shell in the core.", "The remaining notes are on the crystal's structure and ground state.", "Dy is calculated as trivalent, with its 4f electrons held in the core, so their moment and levels are left out. Its PAW file is pslibrary's, regenerated with an added f projector that was set by agreement with VASP.", "The gap in r²SCAN is usually too narrow, but the 4f levels that are left out, above all Pr's and Tb's, can really lie inside a wide gap, and make the real one narrower still."], "caution": "The crystal's structure or ground state is in some doubt; see the notes after the results.", "structure": {"cell": {"a": 3.786, "c": 6.583}, "sites": [["Dy", "2d", "1/3", "2/3", 0.283], ["O", "2d", "1/3", "2/3", 0.6289], ["S", "1a", 0, 0, 0]], "relaxed_in": "r²SCAN", "starting_structure": "a calculated one from the Materials Project"}, "values": {"conductivity_W_per_m_K": 16, "conductivity_by_axis_W_per_m_K": {"a": 18, "b": 18, "c": 12}, "isotopically_pure_conductivity_W_per_m_K": 16, "conductivity_in_100_nm_grains_W_per_m_K": 8.8, "conductivity_by_axis_within_one_100_nm_grain_W_per_m_K": {"a": 11, "b": 11, "c": 5.1}, "frequency_below_which_heat_is_carried_in_100_nm_grains_cm-1": {"50%": 92, "90%": 184}, "percent_of_heat_by_the_lowest_three_branches_in_100_nm_grains": 70, "lattice_thermal_diffusivity_mm2_per_s": 7.4, "isochoric_heat_capacity_MJ_per_m3_K": 2.14, "heat_carriers": {"median_free_path_nm": 62, "median_speed_km_per_s": 2.6, "median_lifetime_ps": 23, "percent_of_heat_capacity_that_carries_half_the_heat": 2.0}, "frequency_below_which_heat_is_carried_cm-1": {"50%": 70, "90%": 147}, "percent_of_heat_by_frequency_cm-1": {"0 to 20": 3, "20 to 40": 20, "40 to 60": 17, "60 to 80": 16, "80 to 100": 17, "100 to 120": 10, "120 to 140": 5, "140 to 160": 3, "160 to 180": 2, "180 to 200": 1, "over 200": 5}, "percent_of_heat_by_branch": {"1": 27, "2": 24, "3": 31, "4": 6, "5": 5, "6": 2, "7 to 15": 5}, "modes_that_carry_the_most_heat": [{"branch": 3, "at": "q = (0, 0, 1/9)", "equivalent_wavevectors": 2, "frequency_cm-1": 29, "speed_km_per_s": 5.2, "lifetime_ps": 400, "percent_of_heat": 5.0}, {"branch": 3, "at": "q = (1/17, 0, 0)", "equivalent_wavevectors": 6, "frequency_cm-1": 32, "speed_km_per_s": 5.3, "lifetime_ps": 130, "percent_of_heat": 4.9}, {"branch": 3, "at": "q = (1/17, 0, 1/9)", "equivalent_wavevectors": 6, "frequency_cm-1": 44, "speed_km_per_s": 5.2, "lifetime_ps": 80, "percent_of_heat": 2.5}, {"branch": 1, "at": "q = (1/17, 0, 0)", "equivalent_wavevectors": 6, "frequency_cm-1": 17, "speed_km_per_s": 2.8, "lifetime_ps": 210, "percent_of_heat": 2.3}, {"branch": 1, "at": "q = (0, 1/17, 1/9)", "equivalent_wavevectors": 6, "frequency_cm-1": 25, "speed_km_per_s": 3.0, "lifetime_ps": 200, "percent_of_heat": 2.0}, {"branch": 3, "at": "q = (1/17, 1/17, 1/9)", "equivalent_wavevectors": 12, "frequency_cm-1": 62, "speed_km_per_s": 4.9, "lifetime_ps": 34, "percent_of_heat": 1.5}, {"branch": 3, "at": "q = (0, 1/17, 1/9)", "equivalent_wavevectors": 6, "frequency_cm-1": 43, "speed_km_per_s": 5.1, "lifetime_ps": 45, "percent_of_heat": 1.4}, {"branch": 2, "at": "q = (1/17, 0, 1/9)", "equivalent_wavevectors": 6, "frequency_cm-1": 25, "speed_km_per_s": 3.0, "lifetime_ps": 130, "percent_of_heat": 1.4}], "heat_capacity_weighted_anharmonic_linewidth_percent_of_frequency": 1.1, "cubic_forces_at_classical_thermal_displacements_percent_of_harmonic": 14, "four_phonon_percent_of_heat_carrying_phonons_scattering": 4, "tunnelling_percent_of_conductivity": 1}, "ground_state": {"method": "r²SCAN", "program": "our DFT code", "energy_above_hull_meV_per_atom": 0, "magnetic_order_without_4f_moments": "none"}, "notes_on_the_results": {"notes": ["The conductivity would be 5% higher without four-phonon scattering, and 2% lower in the relaxation-time approximation.", "Our own correction for the longest sound waves, which phono3py's mesh samples poorly, gives 9% of the conductivity.", "By the fitted force constants, the lowest optical mode at Γ is 107 cm⁻¹, moving the atoms mostly perpendicular to c, with 98% of its kinetic energy on Dy; and the lowest mode of the waves that double the cell, at A, is 63 cm⁻¹, moving the atoms mostly perpendicular to c, with 93% of its kinetic energy on Dy.", "A separate calculation of its harmonic spectrum, by frozen waves, found no imaginary mode at its own wavevectors.", "The remaining notes are on the crystal's structure and ground state.", "Learned potentials relaxed some other structures of this formula and put them higher, and DFT didn't calculate them, so one may still be lower."]}, "run_times": {"this_property": ["Drawing of randomly displaced supercells: 1 s on 4 vCPUs (Intel Xeon).", "Our DFT code, r²SCAN single point, 116 runs: from 4 s (20 atoms, 8 k-points) to 28 s (30 atoms, 2×2×2 k-mesh) on 4 vCPUs, summing to 20 min.", "Our DFT code, r²SCAN single point (30 atoms, 2×2×2 k-mesh): 4 s on 16 vCPUs (AMD EPYC).", "Our DFT code, r²SCAN single point (30 atoms, 2×2×2 k-mesh): 3 s on one H100 GPU.", "Our DFT code, r²SCAN DFPT permittivity and Born charges with their ground state (5 atoms, 144 k-points, 144-point k-mesh for the field's response in a reduced basis, 400-point k-mesh for the sum of the electric susceptibility): 30 s on 4 vCPUs (AMD EPYC 9R45).", "phono3py and FourPhonon, phonon Boltzmann transport with three-phonon scattering and randomly sampled four-phonon processes, after a fit of force constants to given forces (5 atoms, 2,601 three-phonon q-points): 2.3 min on 16 vCPUs (Intel Xeon).", "Together these used 2.0 vCPU-hours and 3 s of an H100."]}}